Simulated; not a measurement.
{"formula": "MgHf3Fe8", "space_group": "R3m", "property": "relaxed structure and formation energy", "method": {"name": "r²SCAN", "program": "dft", "known_error": "On magnetic metals in our tests, it missed measured formation enthalpies by 0.08 eV per atom and volumes by 2% on average. Its competing phases and elements may have used any of our builds. Put on one zero, their energies agreed within 0.13 meV per atom in nine of ten, but about one magnetic run in fifty ended in another state."}, "notes": ["A learned potential took the relaxation's first steps, and DFT finished it. No distortion of lower symmetry was looked for, except any that an order of spins or orbitals brings, so the crystal may be unstable against one.", "The values with spin–orbit coupling rest on a further run, with no atom moved and the spins started along c. All the others leave it out.", "The hull is built from a list of measured and predicted phases of these elements, in the same method. Most of those were relaxed by a learned potential and then loosely by DFT, which in a few left the potential's cell as it was.", "In our tests the cohesive energies of 22 transition metals missed by 0.4 eV per atom on average, and a compound carries its elements' errors in proportion.", "The states at the Fermi level are averaged over about 0.1 eV.", "A label such as Hf1 counts that element's sites, in the structure's order.", "Our list of phases has no other structure of this formula, so none was compared.", "r²SCAN puts the magnetic metals Cr, Fe and Co too low in energy beside many of their compounds, so one that has been made can seem unstable, most of all where that element is among its competing phases. In our tests, the formation energies of CoSb, Co₂P, Zr₂Co, HfCo₂, FeGe, FeSi and Cr₃Si lay about 0.1 to 0.2 eV per atom above measured ones, but those of Pt's alloys with Cr or Fe (CrPt₃, FePt, FePt₃ and Fe₃Pt) lay about as far below.", "r²SCAN can give a metal moments that are too large, or that the real one lacks, and can choose the wrong order."], "structure": {"cell": {"a": 4.947, "c": 24.242}, "sites": [["Mg", "3a", 0, 0, 0], ["Hf", "3a", 0, 0, 0.1234], ["Hf", "3a", 0, 0, 0.5008], ["Hf", "3a", 0, 0, 0.6273], ["Fe", "3a", 0, 0, 0.3134], ["Fe", "3a", 0, 0, 0.8135], ["Fe", "9b", 0.1658, 0.8342, 0.3969], ["Fe", "9b", 0.167, 0.833, 0.8964]], "relaxed_in": "r²SCAN", "before_relaxation": {"source": "a calculated one from the Alexandria database", "space_group": "R3m", "cell": {"a": 4.912, "c": 24.006}, "sites": [["Mg", "3a", 0, 0, 0], ["Hf", "3a", 0, 0, 0.1231], ["Hf", "3a", 0, 0, 0.5015], ["Hf", "3a", 0, 0, 0.6282], ["Fe", "3a", 0, 0, 0.3137], ["Fe", "3a", 0, 0, 0.8133], ["Fe", "9b", 0.1659, 0.8341, 0.3969], ["Fe", "9b", 0.1666, 0.8334, 0.8967]]}}, "values": {"formation_energy_eV_per_atom": -0.15, "energy_above_hull_meV_per_atom": 43, "cohesive_energy_eV_per_atom": 4.99, "band_gap_eV": 0.0, "states_at_fermi_level_per_eV_per_atom": 0.6, "unenhanced_sommerfeld_coefficient_mJ_per_K2_per_mol_of_atoms": 1.41, "density_g_per_cm3": 9.76, "volume_Å3_per_atom": 14.27, "magnetic_order": "ferrimagnetic", "kind_of_order_is_decided_in_this_method": true, "net_moment_μB_per_formula_unit": 14.78, "formation_energy_with_spin_orbit_eV_per_atom": -0.154, "band_gap_with_spin_orbit_eV": 0.0, "states_at_fermi_level_with_spin_orbit_per_eV_per_atom": 0.59, "dimensions_of_bonding": 3, "is_polar": true, "nearest_neighbours_Å": {"Fe–Fe": 2.46, "Hf–Fe": 2.87, "Mg–Fe": 2.89}, "neighbours": {"Mg": "12 Fe (3 at 2.89, 3 at 2.90 and 6 at 2.91 Å) and 4 Hf (1 at 2.99 and 3 at 3.01 Å)", "Hf1": "12 Fe (6 at 2.87, 3 at 2.91 and 3 at 2.95 Å), 1 Mg at 2.99 Å and 3 Hf at 3.05 Å", "Hf2": "12 Fe (3 at 2.89 and 9 at 2.90 Å) and 4 Hf (3 at 3.05 and 1 at 3.07 Å)", "Hf3": "12 Fe (3 at 2.88, 3 at 2.89 and 6 at 2.92 Å), 3 Mg at 3.01 Å and 1 Hf at 3.07 Å", "Fe1": "6 Fe (3 at 2.47 and 3 at 2.48 Å), 3 Hf at 2.89 Å and 3 Mg at 2.90 Å [icosahedron]", "Fe2": "6 Fe (3 at 2.47 and 3 at 2.48 Å) and 6 Hf (3 at 2.90 and 3 at 2.91 Å) [icosahedron]", "Fe3": "6 Fe at 2.46 to 2.49 Å, 4 Hf (2 at 2.87, 1 at 2.88 and 1 at 2.89 Å) and 2 Mg at 2.91 Å [icosahedron]", "Fe4": "6 Fe (3 at 2.47 and 3 at 2.48 Å), 1 Mg at 2.89 Å and 5 Hf (2 at 2.90, 2 at 2.92 and 1 at 2.95 Å) [icosahedron]"}, "lowest_mixture_of_other_formulas": [{"formula": "HfFe2", "space_group": "Fd-3m", "share_of_atoms": 0.583, "formation_energy_eV_per_atom": -0.256, "structure_is_from": "the Materials Project"}, {"formula": "HfFe5", "space_group": "F-43m", "share_of_atoms": 0.333, "formation_energy_eV_per_atom": -0.133, "structure_is_by_analogy": true}, {"formula": "Mg", "share_of_atoms": 0.083}], "energy_above_that_mixture_meV_per_atom": 43}, "notes_on_the_results": {"notes": ["The formation energy is relative to hcp Mg, hcp Hf and ferromagnetic bcc Fe.", "The relaxed crystal is itself among the listed phases, one from Alexandria."]}, "run_times": {"relaxation_and_ground_state": ["The learned potential PET-OMat, first guess at the structure, which DFT may not use (12 atoms): 7 s on 4 vCPUs (AMD EPYC).", "r²SCAN single point, 2 runs (12 atoms, spin-polarised): 41 s (64 k-points) and 78 s (256 k-points, light settings) on 4 vCPUs (AMD EPYC).", "r²SCAN relaxation, 6 runs (spin-polarised): from 24 s (12 atoms, 256 k-points, 2 steps) to 2.9 min (12 atoms, 256 k-points, 5 steps) on 16 vCPUs (AMD EPYC), summing to 9.0 min.", "r²SCAN single point, 9 runs (12 atoms, 256 k-points, light settings): from 16 s to 55 s (spin-polarised) on 4 vCPUs (AMD EPYC), summing to 6.0 min.", "r²SCAN single point, 16 runs (spin-polarised): from 17 s (24 atoms, 128 k-points, light settings) to 1.7 min (12 atoms, 256 k-points, light settings) on 16 vCPUs, summing to 10 min.", "r²SCAN single point with band energies (12 atoms, 512 k-points, bands at 150 k-points, spin-polarised): 71 s on 16 vCPUs (AMD EPYC).", "r²SCAN single point with density of states (12 atoms, 108 k-points, 864-point k-mesh for the density of states, spin-polarised): 20 s on 16 vCPUs (AMD EPYC).", "r²SCAN+SOC single point with density of states (12 atoms, 108 k-points, 864-point k-mesh for the density of states): 53 s on 16 vCPUs (AMD EPYC).", "Together these used 6.3 vCPU-hours."]}}